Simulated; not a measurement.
{"material": "Sc3PbC", "space_group": "Pm-3m (221)", "method": "Plane-wave PAW DFT in our DFT code, on a perfect, fully ordered crystal, which may really be disordered, or stable only at another pressure or temperature. The main method, r²SCAN, relaxed it at 0 K within its space group, and searched its primitive cell for a lower electronic or magnetic state. Its Fermi surface is in r²SCAN, PBEsol, LAK (the meta-GGA of Lebeda, Aschebrock and Kümmel), HSE06 and r²SCAN with spin–orbit coupling, all from that structure and any moments, with no further search. Spin–orbit coupling is left out unless it's named. The interpolated bands were cut into sheets at a row of energies, for a thermal mean at 295 K, and Chambers's formula was summed over the electrons' semiclassical orbits on them, without magnetic breakdown. Except in any section on phonons, the scattering isn't calculated. Every state is assumed to have either the same mean free path λ or the same relaxation time, whose size then cancels from the weak-field Hall coefficient.", "definitions": "The Hall tensor R is that of E = (R B) × J, and is negative for electrons. Its mean is a third of its trace. The Hall density is 1/|eR|, from that mean, and counts the carriers only for a single round pocket. ρλ is the resistivity times an equal path, and its mean is that of the mean conductivity. The Hall mobility is the size of the mean R over the mean resistivity, so in an anisotropic metal it mixes directions. It's left out where the anisotropy is extreme, or puts it above the mobility for every choice of axes. The ballistic conductance is per area of the named plane. x lies along a, y in the plane of a and b, and z at right angles to both.", "tests": "Our tests, as shares of a Hall tensor's largest component (or of 0.5e-10 m³/C, if that is more), for assumed scattering: in the main method, finer meshes and sheets moved about 4,000 metals' tensors at 0 K by a median 0.3%, about one in 100 by over 10%, and the worst by 56%. Our own sum over the triangles stands in for the orbits where the usual sheets failed, where ρλ differs over tenfold between directions, or where the tensors at 0 and 295 K lie very far apart. In PBEsol, VASP with BoltzTraP2 repeated 131 cells of up to 8 atoms within a median 2.5% for equal paths and 5% for equal times, though a tenth were over about 20% off, and the worst 73%. The finer settings moved the mean transverse magnetoresistance at 100 T nm by a median 0.3% of itself and up to 20%, where it's over 0.001%. HSE06's k-mesh is twice as coarse as the others', and neither it nor the phonons' meshes were tested.", "lab_check": "Our Hall coefficients missed their lab check, which was fixed beforehand for equal paths. In 15 nonmagnetic compounds at room temperature, two of them silicides and none an aluminide, the main method's differed from the measured ones by a median 59%, with one sign wrong, and 5 of 14 elements' signs were wrong too. For equal times the compounds' differed by 57%, with no sign wrong. With the phonons' own scattering they differed by 39%, with no sign wrong, in the 14 that gave a value. Most of the measurements are of films or were read off figures, and three doubtful ones were left out. Other studies of three of our worst misses, which we looked for only afterwards, differ from those used by up to tenfold and lie nearer to ours, so these figures may overstate our errors up to twofold.", "series": ["Crystals in Pm-3m with 1 C, 1 Pb and 3 X in the primitive cell: Hall coefficients", "Crystals in Pm-3m with 1 C, 3 Sc and 1 X in the primitive cell: Hall coefficients"], "doubts": ["Some of these results are doubtful; see the notes after them."], "with_the_phonons'_scattering": "Its phonons weren't calculated, so its stability is unchecked too.", "Hall_coefficient_at_295_K_for_assumed_scattering_1e-10_m3_C": {"r²SCAN": {"equal_mean_free_paths": -4.27, "equal_relaxation_times": -4.39}, "PBEsol": {"equal_mean_free_paths": -4.3, "equal_relaxation_times": -4.5}, "LAK": {"equal_mean_free_paths": -3.96, "equal_relaxation_times": -4.21}, "HSE06": {"equal_mean_free_paths": -4.17, "equal_relaxation_times": -4.35}, "r²SCAN with spin–orbit coupling": {"equal_mean_free_paths": -4.3, "equal_relaxation_times": -4.3}}, "its_mean_for_equal_paths": {"sign": "All 5 methods with a value have it negative, though they share that assumption.", "range_across_methods_1e-10_m3_C": 0.34, "as_percent_of_their_mean_size": 8.1}, "from_that_mean": {"r²SCAN": {"sign": "as of electrons", "Hall_density_1e22_per_cm3": 1.46, "Hall_density_per_atom": 0.275, "Hall_mobility_for_each_nm_of_path_cm2_V_s": 2.12}, "PBEsol": {"sign": "as of electrons", "Hall_density_1e22_per_cm3": 1.45, "Hall_density_per_atom": 0.273, "Hall_mobility_for_each_nm_of_path_cm2_V_s": 2.12}, "LAK": {"sign": "as of electrons", "Hall_density_1e22_per_cm3": 1.58, "Hall_density_per_atom": 0.296, "Hall_mobility_for_each_nm_of_path_cm2_V_s": 1.99}, "HSE06": {"sign": "as of electrons", "Hall_density_1e22_per_cm3": 1.5, "Hall_density_per_atom": 0.281, "Hall_mobility_for_each_nm_of_path_cm2_V_s": 2.08}, "r²SCAN with spin–orbit coupling": {"sign": "as of electrons", "Hall_density_1e22_per_cm3": 1.45, "Hall_density_per_atom": 0.273, "Hall_mobility_for_each_nm_of_path_cm2_V_s": 2.12}}, "by_band_in_r²SCAN_for_equal_paths": {"about": "The bands near the Fermi level, upwards in energy, but for those with next to no part. Two that a screw axis sticks together on a face of the zone count as one.", "bands": [{"percent_of_the_conductivity": 52.7, "part_of_the_mean_Hall_coefficient_1e-10_m3_C": -1.52}, {"percent_of_the_conductivity": 47.3, "part_of_the_mean_Hall_coefficient_1e-10_m3_C": -2.75}]}, "magnetoresistance": {"about": "The rise of the resistivity in a field, in % and to no finer than 0.001, for equal paths. It depends only on the field times the path. A mean is over fields and currents along x, y and z. These values have no lab check.", "transverse_mean": {"r²SCAN": {"100 T nm": 0.26, "1000 T nm": 11.0}, "PBEsol": {"100 T nm": 0.24, "1000 T nm": 11.0}, "LAK": {"100 T nm": 0.33, "1000 T nm": 14.0}, "HSE06": {"100 T nm": 0.25, "1000 T nm": 12.0}, "r²SCAN with spin–orbit coupling": {"100 T nm": 0.17, "1000 T nm": 11.0}}, "longitudinal_mean": {"r²SCAN": {"100 T nm": 0.055, "1000 T nm": 1.3}, "PBEsol": {"100 T nm": 0.048, "1000 T nm": 1.1}, "LAK": {"100 T nm": 0.076, "1000 T nm": 1.8}, "HSE06": {"100 T nm": 0.052, "1000 T nm": 1.3}, "r²SCAN with spin–orbit coupling": {"100 T nm": 0.031, "1000 T nm": 1.1}}}, "Fermi_surface": {"r²SCAN": {"rho_lambda_1e-16_ohm_m2": 20.1, "mean_speed_1e5_m_s": 3.53, "ballistic_conductance_1e15_S_m2": {"(001)": 0.393, "(110)": 0.362, "(111)": 0.361}}, "PBEsol": {"rho_lambda_1e-16_ohm_m2": 20.3, "mean_speed_1e5_m_s": 3.4, "ballistic_conductance_1e15_S_m2": {"(001)": 0.386, "(110)": 0.361, "(111)": 0.36}}, "LAK": {"rho_lambda_1e-16_ohm_m2": 19.9, "mean_speed_1e5_m_s": 3.57, "ballistic_conductance_1e15_S_m2": {"(001)": 0.401, "(110)": 0.364, "(111)": 0.363}}, "HSE06": {"rho_lambda_1e-16_ohm_m2": 20.0, "mean_speed_1e5_m_s": 4.18, "ballistic_conductance_1e15_S_m2": {"(001)": 0.399, "(110)": 0.36, "(111)": 0.362}}, "r²SCAN with spin–orbit coupling": {"rho_lambda_1e-16_ohm_m2": 20.2, "mean_speed_1e5_m_s": 3.51, "ballistic_conductance_1e15_S_m2": {"(001)": 0.391, "(110)": 0.359, "(111)": 0.359}}}, "at_0_K": {"Hall_coefficient_1e-10_m3_C": {"r²SCAN": {"equal_mean_free_paths": -4.34, "equal_relaxation_times": -4.42}}, "largest_change_of_a_component_with_finer_meshes_and_sheets_in_r²SCAN": {"equal_mean_free_paths": {"1e-10_m3_C": 0.003, "percent_of_the_largest_component": 0.1}, "equal_relaxation_times": {"1e-10_m3_C": 0.005, "percent_of_the_largest_component": 0.1}}}, "copper_calculated_likewise": {"Hall_coefficient_at_295_K_1e-10_m3_C": {"with_the_phonons'_scattering": {"r²SCAN": -0.399, "PBEsol": -0.389, "RPBE": -0.477}, "equal_mean_free_paths": {"r²SCAN": -0.357, "PBEsol": -0.358, "LAK": -0.35, "HSE06": -0.375}, "equal_relaxation_times": {"r²SCAN": -0.452, "PBEsol": -0.453, "LAK": -0.444, "HSE06": -0.472}}, "transverse_magnetoresistance_at_100_T_nm_percent": {"r²SCAN": 0.027, "PBEsol": 0.027, "LAK": 0.027, "HSE06": 0.028}}, "structure_in_r²SCAN": {"conventional_cell": {"lengths_A": [4.5464, 4.5464, 4.5464], "angles_deg": [90.0, 90.0, 90.0]}, "primitive_vectors_A": [[4.5464, 0.0, 0.0], [0.0, 4.5464, 0.0], [0.0, 0.0, 4.5464]], "fractional_sites": [["Sc", 0.0, 0.5, 0.5], ["Sc", 0.5, 0.0, 0.5], ["Sc", 0.5, 0.5, 0.0], ["Pb", 0.0, 0.0, 0.0], ["C", 0.5, 0.5, 0.5]]}, "notes_on_the_results": {"doubts": ["In HSE06 the program warned of a possible lower state, with a gap or unpaired spins, though true metals can get that warning too. None was searched for."]}, "run_times": ["r²SCAN relaxation of the crystal, with a search for lower electronic states, in our DFT code (5 atoms): 74 s on 32 vCPUs (Intel Xeon).", "r²SCAN Fermi sheets at 295 K, with their orbits in a magnetic field, in our DFT code (5 atoms): 40 s on 16 vCPUs (Intel Xeon).", "r²SCAN Fermi sheets at 0 K, with their orbits in a magnetic field, in our DFT code, 2 runs (5 atoms): 9 to 15 s each on 16 vCPUs (Intel Xeon).", "PBEsol Fermi sheets at 295 K, with their orbits in a magnetic field, in our DFT code (5 atoms): 18 s on 16 vCPUs (AMD EPYC 9755).", "LAK Fermi sheets at 295 K, with their orbits in a magnetic field, in our DFT code (5 atoms): 19 s on 16 vCPUs (AMD EPYC).", "HSE06 Fermi sheets at 295 K, with their orbits in a magnetic field, in our DFT code (5 atoms): 27 s on 16 vCPUs (AMD EPYC).", "r²SCAN with spin–orbit coupling Fermi sheets at 295 K, with their orbits in a magnetic field, in our DFT code (5 atoms): 18 s on 16 vCPUs (AMD EPYC)."]}